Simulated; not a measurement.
{"formula": "Cs5RuO4F2", "space_group": "Amm2", "property": "effective masses", "method": {"name": "r²SCAN+rVV10 without spin–orbit coupling or phonons, as the bare bands' conductivity masses, averaged over each edge's carriers at 300 K", "program": "The DFT code and BoltzTraP2 26.3.1"}, "notes": ["A carrier's mass is the harmonic mean over directions.", "The distance to the next band is the least at one k-point, among the states within 0.1 eV of the edge.", "A density-of-states mass is that of one band with both spins which would hold as many carriers.", "The moments are held in their order, which a real crystal may have lost at 300 K. Another order, even of nearly the same energy, can halve or double a heavy mass.", "Values are capped at 50 mₑ. A heavier mass is only rough, and the interpolation's noise can make it far too light.", "Coordinates of k are in the reciprocal axes of the conventional cell.", "The remaining notes are on the crystal's structure and ground state.", "Without a U, the gap in r²SCAN+rVV10 of a compound with moments on an open d shell can be several times too narrow.", "r²SCAN+rVV10 can choose the wrong magnetic order, or give one to a crystal that really has none."], "caution": "Some of these results are doubtful; see the notes after them.", "values": {"electron_mass_mₑ": 43, "electron_masses_by_direction_mₑ": {"along a": 23, "along c": "over 50", "along b": "over 50"}, "electron_density_of_states_mass_mₑ": 12, "effective_density_of_conduction_states_at_300_K_per_cm3": 9.8e+20, "conduction_bottom_at": "near k = (0, 0, 0.65)", "distance_to_the_next_conduction_band_of_its_spin_eV": 0.79, "distance_to_the_conduction_bottom_of_the_other_spin_eV": 0.49, "hole_mass_mₑ": 13, "hole_masses_by_direction_mₑ": {"along c": 5.2, "along b": 32, "along a": "over 50"}, "hole_density_of_states_mass_mₑ": 8.6, "effective_density_of_valence_states_at_300_K_per_cm3": 6.3e+20, "valence_top_at": "near k = (0.49, 0, 0.51)", "distance_to_the_next_valence_band_of_its_spin_eV": 2.92, "distance_to_the_valence_top_of_the_other_spin_eV": 0.29}, "structure": {"cell": {"a": 8.37, "b": 10.336, "c": 6.974}, "sites": [["Cs", "2a", 0, 0, 0], ["Cs", "8f", 0.2659, 0.1834, 0.4873], ["Ru", "2b", 0.5, 0, -0.0129], ["O", "4c", 0.3263, 0, 0.1463], ["O", "4e", 0.5, 0.1367, 0.8192], ["F", "4d", 0, 0.2301, 0.744]], "relaxed_in": "r²SCAN+rVV10", "starting_structure": "a calculated one from the Alexandria database"}, "ground_state": {"method": "r²SCAN+rVV10", "program": "dft", "energy_above_hull_meV_per_atom": 56, "magnetic_order": "ferromagnetic", "kind_of_order_is_decided_in_this_method": false}, "notes_on_the_results": {"notes": ["Electrons, whose edge lies at a point near k = (0, 0, 0.65): 23.1 mₑ along a, 57 along c and 110 along b, with a harmonic mean of 42.7. Their density-of-states mass, that of one band with both spins which would hold as many carriers as all their valleys do, is 11.5 mₑ. At the edge's own wavevector, the next band of its spin lies 0.91 eV higher. Among the states within 0.1 eV of the edge, that vertical distance falls to about 0.79 eV. The other spin's edge lies about 0.49 eV higher.", "Holes, whose edge lies at a point near k = (0.49, 0, 0.51): 5.21 mₑ along c, 32.5 along b and 160 along a, with a harmonic mean of 13.1. Their density-of-states mass, that of one band with both spins which would hold as many carriers as all their valleys do, is 8.60 mₑ. At the edge's own wavevector, the next band of its spin lies 3.06 eV lower. Among the states within 0.1 eV of the edge, that vertical distance falls to about 2.92 eV. The other spin's edge lies about 0.29 eV lower.", "The gap of these bands, 0.34 eV, is well under HSE06's, 1.77, so their edges may be other states than the real ones, or have other shapes.", "The remaining notes are on the crystal's structure and ground state.", "The magnetic order is undecided, since the lowest states are too close to rank with confidence.", "The ground state leaves out spin–orbit coupling, which is strong on Ru, and can change or remove the moments, and with them the order and any gap."], "on_the_method": {"known_error": "We have no test on magnets or on bands as narrow as its electrons' and holes', whose masses depend strongly on the functional, and whose real carriers often hop as small polarons."}}, "run_times": {"this_property": ["r²SCAN+rVV10 single point with band energies, 5 runs (12 atoms, 144 k-points, spin-polarised): from 18 s (bands at 2 k-points) to 2.2 min (bands at 320 k-points) on 16 vCPUs (Intel Xeon), summing to 6.2 min.", "BoltzTraP2, band interpolation and Boltzmann transport (12 atoms, 4 bands, 180 irreducible k-points): 3 s on 4 vCPUs (AMD EPYC).", "Together these used 99 vCPU-minutes."]}}